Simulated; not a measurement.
{"formula": "Co2PdPt8", "space_group": "C2/m", "property": "band gap", "method": {"name": "HSE06, without phonons or spin–orbit coupling", "program": "dft", "known_error": "In our tests HSE06 closed several narrow gaps, of up to 0.3 eV, and an optical one of 0.75 eV. A zero can also be false where the real crystal has a lower symmetry."}, "notes": ["The remaining notes are on the crystal's structure and ground state.", "r²SCAN puts the magnetic metals Cr, Fe and Co too low in energy beside many of their compounds, so one that has been made can seem unstable, most of all where that element is among its competing phases.", "r²SCAN can give a metal moments that are too large, or that the real one lacks, and can choose the wrong order."], "structure": {"cell": {"a": 14.081, "b": 3.856, "c": 6.15, "beta": 105.06}, "sites": [["Co", "4i", 0.2716, 0, 0.3651], ["Pd", "2a", 0, 0, 0], ["Pt", "4i", 0.098, 0, 0.4583], ["Pt", "4i", 0.1828, 0, 0.9146], ["Pt", "4i", 0.357, 0, 0.8012], ["Pt", "4i", 0.4508, 0, 0.2755]], "relaxed_in": "r²SCAN", "starting_structure": "a calculated one from the Alexandria database"}, "values": {"band_gap_eV": 0.0}, "ground_state": {"method": "r²SCAN", "program": "dft", "energy_above_hull_meV_per_atom": 23, "band_gap_eV": 0.0, "band_gap_with_spin_orbit_eV": 0.0, "magnetic_order": "ferromagnetic"}, "notes_on_the_results": {"notes": ["Neither spin has a gap at the Fermi level in HSE06."]}, "run_times": {"this_property": ["HSE06 single point with band energies (11 atoms, 135 k-points, bands at 15 k-points, spin-polarised): 2.0 min on 16 vCPUs (AMD EPYC).", "HSE06 single point (11 atoms, 135 k-points, spin-polarised): 2.0 min on 16 vCPUs (AMD EPYC).", "Together these used 65 vCPU-minutes."]}}